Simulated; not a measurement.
{"material": "amorphous Zn₆₈Ge₁₉In₁₃ oxide", "nominal_atomic_percent": {"Ge": 8.43, "In": 5.76, "O": 55.65, "Zn": 30.16}, "how_its_cells_were_made": "The learned potential PET-MAD-S 1.6 cooled 6 melts of about 102 atoms (starting temperature 3000 to 3700 K) at 67 to 82 K/ps, with its pressure corrected to DFT's, to 45% of their starting temperature, and then to 300 K in a few ps. VASP, in r²SCAN+rVV10 without spin, then relaxed each glass's atoms and volume at 0 K. Springs kept the hot anions from pairing. So fast a quench leaves more disorder than a real glass has, and the composition may really crystallise or unmix.", "cell": "Number 2 of 6. One cell's values scatter about the glass's.", "atoms_in_the_cell": {"Ge": 9, "In": 6, "O": 58, "Zn": 31}, "structure": {"method": "A learned potential's quench, last relaxed in r²SCAN+rVV10 by our DFT code.", "cubic_cell_side_angstrom": 10.886, "positions_angstrom": {"Ge": [[8.15, 0.06, 6.62], [2.09, 0.29, 6.12], [4.62, 7.65, 4.9], [3.36, 3.16, 1.65], [8.73, 8.71, 9.26], [6.33, 7.09, 0.26], [10.8, 4.84, 5.98], [9.57, 7.46, 4.37], [4.61, 1.1, 10.46]], "In": [[5.43, 4.87, 3.0], [0.52, 8.38, 6.88], [9.64, 2.75, 8.71], [8.59, 5.41, 9.05], [5.86, 2.4, 5.45], [2.67, 10.03, 9.16]], "O": [[0.56, 7.53, 3.94], [10.03, 3.34, 5.31], [7.56, 0.23, 2.32], [5.53, 7.44, 6.39], [6.54, 6.18, 1.82], [1.29, 10.55, 10.72], [7.95, 9.59, 7.86], [9.48, 7.13, 9.79], [0.91, 6.28, 6.68], [7.68, 7.2, 4.53], [9.05, 9.89, 10.61], [10.77, 10.63, 2.4], [4.1, 10.23, 0.02], [1.04, 9.9, 5.53], [4.28, 3.27, 6.32], [1.95, 8.12, 8.54], [4.15, 4.6, 0.94], [4.43, 1.77, 1.23], [0.88, 8.1, 0.93], [1.49, 0.3, 7.78], [9.5, 0.95, 7.54], [4.12, 5.75, 8.44], [7.0, 8.09, 9.6], [2.64, 10.04, 2.88], [6.33, 0.6, 10.17], [9.57, 8.42, 5.84], [7.68, 6.17, 7.28], [10.42, 9.09, 8.59], [2.09, 3.56, 7.99], [9.59, 4.13, 10.45], [4.42, 9.33, 8.16], [9.97, 2.34, 2.22], [4.16, 6.21, 3.99], [6.65, 1.13, 7.0], [1.49, 1.71, 5.32], [9.28, 7.95, 2.64], [9.64, 5.74, 4.94], [4.63, 7.41, 10.76], [0.06, 1.76, 9.93], [7.76, 3.48, 8.42], [3.45, 1.14, 9.17], [3.79, 0.11, 5.78], [1.75, 2.87, 1.06], [6.69, 5.63, 10.08], [3.77, 3.4, 3.33], [1.34, 4.6, 4.77], [8.93, 0.58, 5.06], [6.74, 8.62, 1.17], [1.54, 5.7, 10.2], [10.55, 4.98, 2.03], [5.24, 8.91, 3.83], [3.03, 7.88, 5.68], [6.93, 9.89, 5.7], [10.32, 4.53, 7.73], [6.67, 4.08, 4.54], [5.11, 2.88, 9.65], [5.58, 1.05, 3.9], [6.92, 3.44, 1.6]], "Zn": [[6.64, 2.01, 8.76], [6.77, 10.26, 3.85], [7.33, 10.35, 0.57], [10.14, 9.22, 1.25], [5.34, 9.13, 9.84], [3.62, 7.52, 7.59], [0.62, 7.53, 9.96], [1.33, 5.26, 8.34], [7.71, 5.36, 5.46], [5.93, 6.14, 8.05], [10.71, 3.69, 3.47], [1.74, 2.02, 8.96], [4.01, 3.71, 8.17], [0.49, 1.22, 1.08], [8.85, 3.72, 1.34], [0.53, 4.37, 0.36], [5.97, 4.04, 0.02], [3.47, 5.93, 10.39], [10.46, 1.56, 5.81], [5.32, 10.27, 6.79], [9.29, 0.76, 3.13], [7.52, 8.06, 6.4], [6.33, 1.78, 2.27], [7.18, 7.77, 2.81], [4.08, 10.66, 3.81], [0.17, 6.77, 2.1], [2.74, 3.29, 5.2], [2.06, 6.43, 4.77], [2.41, 9.59, 1.1], [10.66, 10.82, 9.34], [0.98, 9.51, 3.63]]}}, "density": {"method": "The volume that VASP's r²SCAN+rVV10 gave after the learned potential's quench.", "known_error": "It was 4% from the measured density (root mean square) in 45 oxide glasses and dense films.", "g_per_cm3": 5.53}, "thermal_conductivity": {"method": "Calculated by the harmonic theory of Allen and Feldman, in r²SCAN+rVV10 without spin, by our plane-wave PAW DFT code. That relaxed the cell's atoms again at its volume, to 0.003 eV/Å, and found its force constants by perturbation theory, at 500 eV and Γ. They were interpolated to 4×4×4 wavevectors, with the long-ranged forces of the Born charges. A mode's diffusivity sums its couplings to the others by the heat flux, and we gave that sum's delta function a Gaussian's standard deviation of 0.95 meV, which is four spacings of the lower half of the modes. The modes have Bose–Einstein statistics, and the structure is frozen at every temperature. Anharmonicity, the long free paths of sound waves, any electrons' heat and a film's interfaces are left out.", "known_error": "It usually reads low, and it failed its check on films. For about 55 bulk oxide glasses at room temperature, it gave a median 0.8 of the measured value, and 0.65 to 1.1 for eight in ten. About a quarter of those were measured as diffusivities, which we multiplied by our own heat capacities. For 19 oxide and nitride films the median was 0.8 too, but that range was 0.5 to 1.6, and it predicted the changes between one laboratory's films no better than assuming none. In–Zn and In–Ga–Zn oxides read 0.45 to 0.75, and no oxide of Hf or Zr could be checked. Other temperatures are nearly unchecked, and the cold values can be much lower still, as Si₃N₄'s was at 100 K.", "at_300_k_w_per_m_k": 0.74, "along_x_y_and_z_at_300_k_w_per_m_k": [0.744, 0.765, 0.711], "by_temperature_w_per_m_k": {"100 K": 0.443, "150 K": 0.565, "200 K": 0.646, "250 K": 0.701, "300 K": 0.74, "400 K": 0.787, "500 K": 0.812, "600 K": 0.827}}, "dielectric_response": {"method": "Perturbation theory in r²SCAN+rVV10 by our DFT code, on a shifted 2×2×2 mesh, with the ions' part from the harmonic modes at Γ. One soft mode can dominate that part in a cell.", "known_error": "These weren't themselves checked against measurements. In 356 oxide cells both constants were a median 2% above those of a method in VASP, whose static constant erred by about 25% against measured oxides. That one was 1.6 to 1.8 times too high for five of nine films with much La or Zr, and only 0.4 to 0.6 of the four highest measured constants, those of Nb₂O₅, SrTa₂O₆, LaLuO₃ and a bismuth borate.", "electronic_dielectric_constant": 3.98, "static_dielectric_constant": 12.7, "mean_born_charges_e": {"Ge": 3.46, "In": 3.18, "O": -2.0, "Zn": 2.13}}, "run_times": ["r²SCAN+rVV10 relaxation, perturbation theory with a field and Allen–Feldman sums in our DFT code (104 atoms): 716 s on 16 vCPUs (AMD EPYC)."]}